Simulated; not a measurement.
{"subject": "Diffusion of Zn along the Σ7 (321)[-111] symmetric tilt boundary of Ir (fcc)", "series": ["Solutes and the host's own atoms diffusing along the Σ7 (321)[-111] symmetric tilt boundary of Ir (fcc), in which the moving element changes", "Diffusion of Zn along grain boundaries of Ir (fcc), in which the boundary changes", "Diffusion of Zn along the Σ7 (321)[-111] symmetric tilt boundary of metals, in which the host changes"], "method": "Plane-wave PAW r²SCAN, at a cutoff of 570 eV, with no spin–orbit coupling, zero-point energy, tunnelling or entropy. The periodic cell has 144 sites and one defect, 8.6 Å from its images. Its size is fixed, as are the atoms at its second boundary, 12.6 Å away. The perfect crystal's cell has 108 sites, and meshes that are about as dense. A learned potential proposed the defect's forms and the hops between them, some of several atoms at once, within about 4.5 Å of the boundary. An optimiser of ours then relaxed on r²SCAN's forces the forms that might be lowest, and the forms and saddles of the lowest routes, aiming at 0.03 eV/Å, on 5 k-points and with a Gaussian smearing of 0.25 eV. Those runs had no spin. It passed by those of the host's hops that the potential, corrected by the case's DFT results, put about 0.3 eV or more under their route's top. Hops in which atoms pass from site to site in a ring round the cell were left out. Each relaxed hop was traced from end to end, in steps that move no atom by more than about 1 Å, so a short one may have no points but its ends and its top. No frequencies were calculated. Each energy is a single point on 29 k-points, with a search for lower electronic states, extrapolated from a smearing of 0.15 eV. There the program solves a few k-points and interpolates to the rest, and the search's trials take a coarser mesh. The other methods are such single points on r²SCAN's deciding structures, on 29 k-points, scaled to their own volume of Ir: PBEsol (330 eV, lengths × 0.9959) and RPBE (330 eV, lengths × 1.011). Lengths, charges and moments are r²SCAN's. A route is a chain of hops that carries Zn on without end, at least partly along the named direction, and its migration barrier is its highest point over that defect's lowest form. A guest and its vacancy or extra atom travel together, within about half the cell's width, so routes on which they part are left out. Each activation energy counts from the lowest state in its own cell, so where the boundary binds the mover it can have a higher one than the crystal and still carry more. An activation energy adds the cost of forming that defect from the lowest state of Zn in the same cell, with the host's atoms taken from or given to the perfect crystal.", "known_errors": "In random cases without a gap, a second search, twice as hard and on another potential, changed the easiest direction's value by 0.03 eV on average (2% of the mean value), and by over 0.1 eV in 4 of 32, and the other direction's by 0.02 eV on average (1% of the mean value), and by over 0.1 eV in 3 of 32. In tests, mostly of metals' grain boundaries, a new search in a cell of about twice the area changed the easiest direction's value by 0.15 eV on average (8% of the mean value), and by over 0.1 eV in 7 of 12, and the other direction's by 0.13 eV on average (6% of the mean value), and by over 0.1 eV in 3 of 11. One ordered boundary or interface at 0 K isn't a real one, which is more disordered and has many routes.", "lab_check": "This sort missed its lab check, of activation energies in metals. Differences between guests in one metal were off by 0.41 eV, or 148% of their measured size. Differences between metals' self-diffusion were off by 0.50 eV, or 54% of their measured size. Most guests' measurements are of the triple product, which includes segregation, and were compared with the route's top over the guest in the perfect crystal. The median of three of our higher-energy boundaries stood for a polycrystal. Each was taken in its easiest direction, though a real polycrystal needs the harder ones too.", "clean_boundary": {"method": "r²SCAN", "crystal": "fcc", "sigma": 7, "disorientation_deg": 38.21, "energy_J_m2": 1.521, "excess_volume_A": 0.28, "work_of_separation_J_m2": 4.77, "roomiest_hole_radius_A": 2.17, "roomiest_hole_radius_in_the_bulk_A": 1.92, "repeat_in_coincidence_cells": 1, "found_by": "A search of 1,725 trials on interatomic potentials, ranked by the learned PET-MAD, varied the grains' slide, the boundary's number of atoms and its repeat, at the crystal's composition. r²SCAN relaxed the lowest candidates, and this is the lowest of those that ended soundly, or the simplest that ties with it."}, "in_the_perfect_crystal": [{"defect": "Zn on a site", "searched": {"PET-MAD": {"starts": 5, "forms": 1}, "r²SCAN": {"forms": 1}}, "forms": [{"form": "A", "Zn": {"neighbours_A": {"Ir": [2.72, 2.72, 2.72, 2.72, 2.72, 2.72, 2.72, 2.72, 2.72, 2.72, 2.72, 2.72]}, "next_atom_beyond_those_A": 3.83, "Voronoi_volume_A3": 14.3, "from_the_nearest_Ir_site_A": 0.0, "Bader_charge_e": 0.7}, "over_the_lowest_form_eV": {"r²SCAN": 0.0}}], "lowest_form_over_the_lowest_state_of_Zn_here_eV": {"r²SCAN": 0.0, "PBEsol": 0.0, "RPBE": 0.0}}, {"defect": "Zn in place of Ir, with one Ir vacancy", "searched": {"PET-MAD": {"starts": 20, "forms": 5, "paths": 12}, "r²SCAN": {"forms": 4, "paths": 2, "further_tops_looked_at": 1}}, "forms": [{"form": "A", "Zn": {"neighbours_A": {"Ir": [2.71, 2.71, 2.71, 2.71, 2.72, 2.72, 2.73, 2.74, 2.74, 2.74, 2.75, 2.78]}, "next_atom_beyond_those_A": 3.8, "Voronoi_volume_A3": 14.4, "from_the_nearest_Ir_site_A": 0.03, "Bader_charge_e": 0.71}, "emptiest_Ir_site_before_it_was_emptied": {"neighbours_A": {"Ir": [2.72, 2.72, 2.72, 2.72, 2.72, 2.72, 2.72, 2.72, 2.72, 2.72, 2.72, 2.72]}, "next_atom_beyond_those_A": 3.84, "Voronoi_volume_A3": 14.2}, "nearest_atom_to_that_site_now_A": 2.65, "Zn_to_that_A": 5.4, "over_the_lowest_form_eV": {"r²SCAN": 0.0}}, {"form": "B", "Zn": {"neighbours_A": {"Ir": [2.66, 2.66, 2.66, 2.66, 2.71, 2.71, 2.79, 2.79, 2.79, 2.79, 2.85]}, "next_atom_beyond_those_A": 3.7, "Voronoi_volume_A3": 15.7, "from_the_nearest_Ir_site_A": 0.14, "Bader_charge_e": 0.67}, "emptiest_Ir_site_before_it_was_emptied": {"neighbours_A": {"Ir": [2.72, 2.72, 2.72, 2.72, 2.72, 2.72, 2.72, 2.72, 2.72, 2.72, 2.72, 2.72]}, "next_atom_beyond_those_A": 3.84, "Voronoi_volume_A3": 14.2}, "nearest_atom_to_that_site_now_A": 2.58, "Zn_to_that_A": 2.58, "over_the_lowest_form_eV": {"r²SCAN": 0.04}}, {"form": "C", "Zn": {"neighbours_A": {"Ir": [2.71, 2.71, 2.72, 2.72, 2.72, 2.72, 2.73, 2.73, 2.73, 2.73, 2.74, 2.74]}, "next_atom_beyond_those_A": 3.83, "Voronoi_volume_A3": 14.3, "from_the_nearest_Ir_site_A": 0.01, "Bader_charge_e": 0.69}, "emptiest_Ir_site_before_it_was_emptied": {"neighbours_A": {"Ir": [2.72, 2.72, 2.72, 2.72, 2.72, 2.72, 2.72, 2.72, 2.72, 2.72, 2.72, 2.72]}, "next_atom_beyond_those_A": 3.84, "Voronoi_volume_A3": 14.2}, "nearest_atom_to_that_site_now_A": 2.67, "Zn_to_that_A": 4.71, "over_the_lowest_form_eV": {"r²SCAN": 0.06}}], "lowest_form_over_the_lowest_state_of_Zn_here_eV": {"r²SCAN": 1.63, "PBEsol": 1.88, "RPBE": 1.54}, "main_hops": [{"hop": 1, "between_forms": ["B", "B"], "atoms_that_move_A": [["Zn", 2.44]], "Zn_at_the_top": {"neighbours_A": {"Ir": [2.44, 2.44, 2.44, 2.44]}, "next_atom_beyond_those_A": 2.99, "Voronoi_volume_A3": 17.7, "Bader_charge_e": 0.65}, "top_over_its_two_ends_eV": {"r²SCAN": [0.55, 0.55]}, "top_over_the_lowest_form_eV": {"r²SCAN": 0.59}}, {"hop": 2, "between_forms": ["B", "B"], "atoms_that_move_A": [["Ir", 2.71]], "Ir_at_the_top": {"neighbours_A": {"Ir": [2.46, 2.5, 2.52, 2.84, 2.84, 3.0, 3.01], "Zn": [2.46]}, "next_atom_beyond_those_A": 3.54, "Voronoi_volume_A3": 17.8, "Bader_charge_e": -0.02}, "top_over_its_two_ends_eV": {"r²SCAN": [2.43, 2.43]}, "top_over_the_lowest_form_eV": {"r²SCAN": 2.48}}], "lowest_route_in_any_direction": {"hops_in_a_repeat": 4, "repeat_A": 2.72, "highest_hop": 2, "migration_barrier_eV": {"r²SCAN": 2.48, "PBEsol": 2.56, "RPBE": 2.33}}}, {"defect": "Zn as an interstitial, or on a site beside an interstitial Ir atom", "not_calculated": "The learned potential put this defect's forms, and any routes that it found, over 1 eV above another's."}], "at_the_boundary": [{"defect": "Zn on a site", "searched": {"PET-MAD": {"starts": 24, "forms": 8}, "r²SCAN": {"forms": 5}}, "forms": [{"form": "A", "Zn": {"height_A": 0.85, "neighbours_A": {"Ir": [2.51, 2.54, 2.58, 2.64, 2.65, 2.79, 2.85, 2.85, 2.99, 3.01, 3.2]}, "next_atom_beyond_those_A": 3.55, "Voronoi_volume_A3": 15.8, "from_the_nearest_Ir_site_A": 0.08, "Bader_charge_e": 0.65}, "over_the_lowest_form_eV": {"r²SCAN": 0.0}}, {"form": "B", "Zn": {"height_A": 3.45, "neighbours_A": {"Ir": [2.72, 2.72, 2.72, 2.72, 2.72, 2.72, 2.73, 2.73, 2.76, 2.76, 2.77, 2.8]}, "next_atom_beyond_those_A": 3.67, "Voronoi_volume_A3": 14.5, "from_the_nearest_Ir_site_A": 0.02, "Bader_charge_e": 0.69}, "over_the_lowest_form_eV": {"r²SCAN": 0.0}}, {"form": "C", "Zn": {"height_A": 1.41, "neighbours_A": {"Ir": [2.55, 2.63, 2.65, 2.67, 2.72, 2.74, 2.74, 2.81, 2.82, 2.92, 2.96]}, "next_atom_beyond_those_A": 3.62, "Voronoi_volume_A3": 15.4, "from_the_nearest_Ir_site_A": 0.05, "Bader_charge_e": 0.63}, "over_the_lowest_form_eV": {"r²SCAN": 0.06}}], "lowest_form_over_the_lowest_state_of_Zn_here_eV": {"r²SCAN": 0.0, "PBEsol": 0.0, "RPBE": 0.0}}, {"defect": "Zn in place of Ir, with one Ir vacancy", "searched": {"PET-MAD": {"starts": 289, "forms": 303, "paths": 1209}, "r²SCAN": {"forms": 34, "paths": 26, "further_tops_looked_at": 26}}, "forms": [{"form": "A", "Zn": {"height_A": 0.18, "neighbours_A": {"Ir": [2.72, 2.72, 2.75, 2.76, 2.78, 2.78, 2.8, 2.89, 2.92]}, "next_atom_beyond_those_A": 3.36, "Voronoi_volume_A3": 18.2, "from_the_nearest_Ir_site_A": 0.97, "Bader_charge_e": 0.69}, "emptiest_Ir_site_before_it_was_emptied": {"height_A": 0.54, "neighbours_A": {"Ir": [2.52, 2.55, 2.58, 2.6, 2.63, 2.64, 2.66, 2.68, 2.73]}, "next_atom_beyond_those_A": 3.5, "Voronoi_volume_A3": 14.7}, "nearest_atom_to_that_site_now_A": 1.63, "Zn_to_that_A": 1.63, "over_the_lowest_form_eV": {"r²SCAN": 0.0}}, {"form": "B", "Zn": {"height_A": 1.66, "neighbours_A": {"Ir": [2.62, 2.63, 2.64, 2.77, 2.78, 2.79, 2.85, 2.91, 2.91, 2.95, 3.02]}, "next_atom_beyond_those_A": 3.6, "Voronoi_volume_A3": 16.8, "from_the_nearest_Ir_site_A": 0.32, "Bader_charge_e": 0.7}, "emptiest_Ir_site_before_it_was_emptied": {"height_A": 0.54, "neighbours_A": {"Ir": [2.52, 2.55, 2.58, 2.6, 2.63, 2.64, 2.66, 2.68, 2.73]}, "next_atom_beyond_those_A": 3.5, "Voronoi_volume_A3": 14.7}, "nearest_atom_to_that_site_now_A": 2.24, "Zn_to_that_A": 2.42, "over_the_lowest_form_eV": {"r²SCAN": 0.29}}, {"form": "C", "Zn": {"height_A": 0.51, "neighbours_A": {"Ir": [2.53, 2.56, 2.56, 2.59, 2.7, 2.71, 2.75, 2.76, 2.77]}, "next_atom_beyond_those_A": 3.44, "Voronoi_volume_A3": 15.3, "from_the_nearest_Ir_site_A": 0.23, "Bader_charge_e": 0.57}, "emptiest_Ir_site_before_it_was_emptied": {"height_A": 0.54, "neighbours_A": {"Ir": [2.52, 2.55, 2.58, 2.6, 2.63, 2.64, 2.66, 2.68, 2.73]}, "next_atom_beyond_those_A": 3.5, "Voronoi_volume_A3": 14.7}, "nearest_atom_to_that_site_now_A": 1.59, "Zn_to_that_A": 4.2, "host_atoms_well_off_their_sites": 1, "over_the_lowest_form_eV": {"r²SCAN": 0.44}}, {"form": "D", "Zn": {"height_A": 1.88, "neighbours_A": {"Ir": [2.67, 2.67, 2.69, 2.69, 2.73, 2.75, 2.76, 2.76, 2.77, 2.78, 2.96, 3.13]}, "next_atom_beyond_those_A": 3.63, "Voronoi_volume_A3": 15.2, "from_the_nearest_Ir_site_A": 0.1, "Bader_charge_e": 0.69}, "emptiest_Ir_site_before_it_was_emptied": {"height_A": 0.89, "neighbours_A": {"Ir": [2.52, 2.55, 2.64, 2.64, 2.64, 2.72, 2.79, 2.8, 2.93, 2.95]}, "next_atom_beyond_those_A": 3.29, "Voronoi_volume_A3": 15.6}, "nearest_atom_to_that_site_now_A": 2.35, "Zn_to_that_A": 4.15, "over_the_lowest_form_eV": {"r²SCAN": 0.51}}, {"form": "E", "Zn": {"height_A": 1.87, "neighbours_A": {"Ir": [2.63, 2.7, 2.7, 2.72, 2.74, 2.74, 2.77, 2.81, 2.82, 2.85]}, "next_atom_beyond_those_A": 3.21, "Voronoi_volume_A3": 16.5, "from_the_nearest_Ir_site_A": 0.14, "Bader_charge_e": 0.65}, "emptiest_Ir_site_before_it_was_emptied": {"height_A": 1.4, "neighbours_A": {"Ir": [2.58, 2.66, 2.66, 2.69, 2.72, 2.72, 2.75, 2.77, 2.77, 2.79, 2.95]}, "next_atom_beyond_those_A": 3.64, "Voronoi_volume_A3": 15.2}, "nearest_atom_to_that_site_now_A": 2.46, "Zn_to_that_A": 2.65, "over_the_lowest_form_eV": {"r²SCAN": 0.8}}, {"form": "F", "Zn": {"height_A": 1.45, "neighbours_A": {"Ir": [2.54, 2.65, 2.68, 2.68, 2.69, 2.74, 2.83, 2.85, 2.87, 2.9]}, "next_atom_beyond_those_A": 3.72, "Voronoi_volume_A3": 16.7, "from_the_nearest_Ir_site_A": 0.11, "Bader_charge_e": 0.58}, "emptiest_Ir_site_before_it_was_emptied": {"height_A": 1.96, "neighbours_A": {"Ir": [2.66, 2.68, 2.69, 2.7, 2.7, 2.71, 2.72, 2.72, 2.73, 2.77, 2.93]}, "next_atom_beyond_those_A": 3.29, "Voronoi_volume_A3": 15.1}, "nearest_atom_to_that_site_now_A": 2.61, "Zn_to_that_A": 2.66, "over_the_lowest_form_eV": {"r²SCAN": 0.94}}], "lowest_form_over_the_lowest_state_of_Zn_here_eV": {"r²SCAN": 0.97, "PBEsol": 1.09, "RPBE": 0.83}, "main_hops": [{"hop": 1, "between_forms": ["one that isn't listed", "one that isn't listed"], "atoms_that_move_A": [["Ir", 2.27]], "Ir_at_the_top": {"height_A": 0.26, "neighbours_A": {"Ir": [2.43, 2.57, 2.57, 2.76, 2.95, 2.96, 3.09], "Zn": [2.94]}, "next_atom_beyond_those_A": 3.24, "Voronoi_volume_A3": 18.3, "Bader_charge_e": -0.02}, "top_over_the_lowest_form_eV": {"r²SCAN": 1.45}}, {"hop": 2, "between_forms": ["E", "F"], "atoms_that_move_A": [["Zn", 2.54]], "Zn_at_the_top": {"height_A": 1.77, "neighbours_A": {"Ir": [2.4, 2.41, 2.44, 2.62, 2.86, 2.93]}, "next_atom_beyond_those_A": 3.42, "Voronoi_volume_A3": 18.9, "Bader_charge_e": 0.6}, "top_over_its_two_ends_eV": {"r²SCAN": [0.71, 0.57]}, "top_over_the_lowest_form_eV": {"r²SCAN": 1.51}}, {"hop": 3, "between_forms": ["one that isn't listed", "one that isn't listed"], "atoms_that_move_A": [["Ir", 2.11], ["Zn", 1.82]], "Zn_at_the_top": {"height_A": 0.48, "neighbours_A": {"Ir": [2.49, 2.52, 2.55, 2.6, 2.72, 2.83, 2.88, 2.94, 3.03]}, "next_atom_beyond_those_A": 3.16, "Voronoi_volume_A3": 16.0, "Bader_charge_e": 0.61}, "top_over_the_lowest_form_eV": {"r²SCAN": 1.53}}, {"hop": 4, "between_forms": ["C", "A"], "atoms_that_move_A": [["Ir", 2.51], ["Zn", 1.81], ["Ir", 1.03]], "Zn_at_the_top": {"height_A": 0.3, "neighbours_A": {"Ir": [2.51, 2.61, 2.68, 2.69, 2.69, 2.83, 2.92, 2.96, 2.96, 3.0]}, "next_atom_beyond_those_A": 3.38, "Voronoi_volume_A3": 16.6, "Bader_charge_e": 0.63}, "top_over_its_two_ends_eV": {"r²SCAN": [1.11, 1.55]}, "top_over_the_lowest_form_eV": {"r²SCAN": 1.55}}, {"hop": 5, "between_forms": ["E", "one that isn't listed"], "atoms_that_move_A": [["Ir", 2.51]], "Ir_at_the_top": {"height_A": 1.32, "neighbours_A": {"Ir": [2.58, 2.59, 2.6, 2.67, 2.68, 2.82, 3.1, 3.1, 3.12]}, "next_atom_beyond_those_A": 3.3, "Voronoi_volume_A3": 18.5, "Bader_charge_e": 0.03}, "top_over_the_lowest_form_eV": {"r²SCAN": 1.65}}, {"hop": 6, "between_forms": ["one that isn't listed", "one that isn't listed"], "atoms_that_move_A": [["Ir", 2.59]], "Ir_at_the_top": {"height_A": 0.82, "neighbours_A": {"Ir": [2.46, 2.52, 2.52, 2.55, 2.59, 2.83]}, "next_atom_beyond_those_A": 3.11, "Voronoi_volume_A3": 17.3, "Bader_charge_e": 0.02}, "top_over_the_lowest_form_eV": {"r²SCAN": 1.72}}, {"hop": 7, "between_forms": ["B", "D"], "atoms_that_move_A": [["Ir", 2.09]], "Ir_at_the_top": {"height_A": 0.55, "neighbours_A": {"Ir": [2.37, 2.51, 2.52, 2.73, 3.0], "Zn": [2.88]}, "next_atom_beyond_those_A": 3.21, "Voronoi_volume_A3": 18.4, "Bader_charge_e": -0.02}, "top_over_its_two_ends_eV": {"r²SCAN": [1.47, 1.25]}, "top_over_the_lowest_form_eV": {"r²SCAN": 1.76}}], "lowest_route_along_[-111]": {"hops_in_a_repeat": 22, "repeat_A": {"[-111]": 6.66, "[1-45]": 0.0}, "highest_hop": 4, "migration_barrier_eV": {"r²SCAN": 1.55, "PBEsol": 1.52, "RPBE": 1.43}}, "lowest_route_along_[1-45]": {"hops_in_a_repeat": 16, "repeat_A": {"[-111]": 2.22, "[1-45]": 4.15}, "highest_hop": 7, "migration_barrier_eV": {"r²SCAN": 1.76, "PBEsol": 1.84, "RPBE": 1.64}}}, {"defect": "Zn as an interstitial, or on a site beside an interstitial Ir atom", "searched": {"PET-MAD": {"starts": 169, "forms": 37, "paths": 665}, "r²SCAN": {"forms": 6, "paths": 8, "further_tops_looked_at": 3}}, "forms": [{"form": "A", "Zn": {"height_A": 0.5, "neighbours_A": {"Ir": [2.36, 2.38, 2.42, 2.42, 2.43, 2.48, 2.58, 2.6, 2.67]}, "next_atom_beyond_those_A": 3.3, "Voronoi_volume_A3": 12.1, "from_the_nearest_Ir_site_A": 2.09, "Bader_charge_e": 0.52}, "over_the_lowest_form_eV": {"r²SCAN": 0.0}}, {"form": "B", "Zn": {"height_A": 1.15, "neighbours_A": {"Ir": [2.45, 2.45, 2.57, 2.58, 2.6, 2.61, 2.75, 2.78, 2.81, 2.91]}, "next_atom_beyond_those_A": 3.47, "Voronoi_volume_A3": 14.5, "from_the_nearest_Ir_site_A": 0.45, "Bader_charge_e": 0.61}, "Ir_atom_farthest_off_a_site": {"height_A": 0.48, "neighbours_A": {"Ir": [2.42, 2.43, 2.46, 2.5, 2.52, 2.56, 2.57, 2.69], "Zn": [2.45]}, "next_atom_beyond_those_A": 3.28, "Voronoi_volume_A3": 12.6, "from_the_nearest_Ir_site_A": 2.04}, "Zn_to_that_A": 2.45, "host_atoms_well_off_their_sites": 1, "over_the_lowest_form_eV": {"r²SCAN": 0.95}}, {"form": "C", "Zn": {"height_A": 0.47, "neighbours_A": {"Ir": [2.59, 2.6, 2.61, 2.62, 2.68, 2.72, 2.73, 2.73, 2.82, 2.95]}, "next_atom_beyond_those_A": 3.28, "Voronoi_volume_A3": 15.4, "from_the_nearest_Ir_site_A": 0.2, "Bader_charge_e": 0.6}, "Ir_atom_farthest_off_a_site": {"height_A": 0.44, "neighbours_A": {"Ir": [2.39, 2.47, 2.47, 2.47, 2.49, 2.5, 2.6, 2.68], "Zn": [2.62]}, "next_atom_beyond_those_A": 3.32, "Voronoi_volume_A3": 12.7, "from_the_nearest_Ir_site_A": 2.03}, "Zn_to_that_A": 2.62, "host_atoms_well_off_their_sites": 1, "over_the_lowest_form_eV": {"r²SCAN": 1.15}}, {"form": "D", "Zn": {"height_A": 0.01, "neighbours_A": {"Ir": [2.69, 2.71, 2.72, 2.76, 2.79, 2.81, 2.81, 2.97, 2.98, 3.05, 3.3]}, "next_atom_beyond_those_A": 3.64, "Voronoi_volume_A3": 17.8, "from_the_nearest_Ir_site_A": 1.29, "Bader_charge_e": 0.68}, "Ir_atom_farthest_off_a_site": {"height_A": 0.33, "neighbours_A": {"Ir": [2.39, 2.42, 2.49, 2.53, 2.58, 2.62, 2.64, 2.66], "Zn": [2.98]}, "next_atom_beyond_those_A": 3.37, "Voronoi_volume_A3": 14.0, "from_the_nearest_Ir_site_A": 2.0}, "Zn_to_that_A": 2.98, "host_atoms_well_off_their_sites": 2, "over_the_lowest_form_eV": {"r²SCAN": 2.17}}], "lowest_form_over_the_lowest_state_of_Zn_here_eV": {"r²SCAN": 1.27, "PBEsol": 1.27, "RPBE": 1.29}, "main_hops": [{"hop": 1, "between_forms": ["A", "C"], "atoms_that_move_A": [["Ir", 2.46], ["Zn", 2.15]], "Zn_at_the_top": {"height_A": 0.31, "neighbours_A": {"Ir": [2.37, 2.42, 2.5, 2.54, 2.55, 2.56, 2.74, 2.81]}, "next_atom_beyond_those_A": 3.03, "Voronoi_volume_A3": 14.7, "Bader_charge_e": 0.61}, "top_over_its_two_ends_eV": {"r²SCAN": [2.32, 1.17]}, "top_over_the_lowest_form_eV": {"r²SCAN": 2.32}}, {"hop": 2, "between_forms": ["D", "B"], "atoms_that_move_A": [["Ir", 1.98], ["Zn", 1.28]], "Zn_at_the_top": {"height_A": 0.04, "neighbours_A": {"Ir": [2.62, 2.66, 2.71, 2.77, 2.78, 2.81, 2.84, 2.87, 2.93, 2.98, 3.09]}, "next_atom_beyond_those_A": 3.6, "Voronoi_volume_A3": 17.1, "Bader_charge_e": 0.7}, "top_over_its_two_ends_eV": {"r²SCAN": [0.32, 1.54]}, "top_over_the_lowest_form_eV": {"r²SCAN": 2.49}}], "lowest_route_along_[-111]": {"hops_in_a_repeat": 8, "repeat_A": {"[-111]": 6.66, "[1-45]": 0.0}, "highest_hop": 1, "migration_barrier_eV": {"r²SCAN": 2.32, "PBEsol": 2.42, "RPBE": 2.01}}, "lowest_route_along_[1-45]": {"hops_in_a_repeat": 4, "repeat_A": {"[-111]": 2.22, "[1-45]": 4.15}, "highest_hop": 2, "migration_barrier_eV": {"r²SCAN": 2.49, "PBEsol": 2.63, "RPBE": 2.06}}}], "result": {"in the perfect crystal": {"carried_in_r²SCAN_by": "Zn in place of Ir, with one Ir vacancy", "activation_energy_eV": {"r²SCAN": 4.11, "PBEsol": 4.43, "RPBE": 3.88}}, "along [-111]": {"carried_in_r²SCAN_by": "Zn in place of Ir, with one Ir vacancy", "activation_energy_eV": {"r²SCAN": 2.53, "PBEsol": 2.6, "RPBE": 2.27}}, "along [1-45]": {"carried_in_r²SCAN_by": "Zn in place of Ir, with one Ir vacancy", "activation_energy_eV": {"r²SCAN": 2.73, "PBEsol": 2.93, "RPBE": 2.48}}, "segregation_energy_eV_negative_if_bound": {"r²SCAN": -0.13, "PBEsol": -0.2, "RPBE": -0.17}, "easiest_top_over_the_lowest_state_in_the_perfect_crystal_eV": {"r²SCAN": 2.39, "PBEsol": 2.41, "RPBE": 2.1}, "easiest_direction_less_the_perfect_crystal_eV": {"r²SCAN": -1.58, "PBEsol": -1.83, "RPBE": -1.61}, "agreement": "The methods agree on the sign. In r²SCAN, PBEsol and RPBE the activation energy is lower along the boundary. They span 0.25 eV, or 14% of the largest.", "with_the_segregation_energy_counted": {"about": "That difference plus the segregation energy is the change in the activation energy of the flux of Zn, while it's dilute and in equilibrium with the perfect crystal. A strongly bound one soon fills its sites, and then gains less.", "easiest_direction_less_the_perfect_crystal_eV": {"r²SCAN": -1.71, "PBEsol": -2.03, "RPBE": -1.77}, "agreement": "The methods agree on the sign. In r²SCAN, PBEsol and RPBE that flux has a lower activation energy along the boundary. They span 0.32 eV, or 16% of the largest."}, "log10_rates": {"about": "The common logarithm of (kT/h) exp(−E/kT), per second, with that activation energy as E. The prefactor is assumed, and entropies and correlation are left out, so it may be off by a few powers of ten.", "at_100_C": {"easiest direction": {"r²SCAN": -21.3, "PBEsol": -22.2, "RPBE": -17.8, "spread": 4.4}, "perfect crystal": {"r²SCAN": -42.6, "PBEsol": -46.9, "RPBE": -39.5, "spread": 7.4}}, "at_400_C": {"easiest direction": {"r²SCAN": -5.8, "PBEsol": -6.3, "RPBE": -3.8, "spread": 2.5}, "perfect crystal": {"r²SCAN": -17.6, "PBEsol": -20.0, "RPBE": -15.9, "spread": 4.1}}}}, "structures": {"of": "Zn in place of Ir, with one Ir vacancy, at the boundary, relaxed in r²SCAN", "cell_A": [[8.8796, -4.1531, 0.0], [2.2199, 8.3061, 0.0], [0.0, 0.0, 25.2326]], "boundary_at_z_A": 12.62, "symbols": "Ir Ir Ir Ir Ir Ir Ir Ir Ir Ir Ir Ir Ir Ir Ir Ir Ir Ir Ir Ir Ir Ir Ir Ir Ir Ir Ir Ir Ir Ir Ir Ir Ir Ir Ir Ir Ir Ir Ir Ir Ir Ir Ir Ir Ir Ir Ir Ir Ir Ir Ir Ir Ir Ir Ir Ir Ir Ir Ir Ir Ir Ir Ir Ir Ir Ir Ir Ir Ir Ir Ir Ir Ir Ir Ir Ir Ir Ir Ir Ir Ir Ir Ir Ir Ir Ir Ir Ir Ir Ir Ir Ir Ir Ir Ir Ir Ir Ir Ir Ir Ir Ir Ir Ir Ir Ir Ir Ir Ir Ir Ir Ir Ir Ir Ir Ir Ir Ir Ir Ir Ir Ir Ir Ir Ir Ir Ir Ir Ir Ir Ir Ir Ir Ir Ir Ir Ir Ir Ir Ir Ir Ir Zn", "lowest_form_A": [[1.6, 5.79, 0.54], [1.78, 3.28, 0.89], [-0.57, 4.53, 1.4], [-0.59, 1.93, 1.96], [0.52, 6.08, 23.27], [2.76, 4.53, 23.83], [-1.55, 3.28, 24.35], [0.5, 1.64, 24.7], [8.26, 5.79, 0.54], [8.44, 3.28, 0.89], [6.08, 4.53, 1.4], [6.07, 1.93, 1.96], [7.18, 6.08, 23.27], [9.41, 4.53, 23.83], [5.11, 3.28, 24.35], [7.15, 1.64, 24.7], [6.04, 9.94, 0.54], [6.22, 7.43, 0.89], [3.86, 8.68, 1.4], [3.85, 6.08, 1.96], [4.96, 10.23, 23.27], [7.19, 8.68, 23.83], [2.89, 7.43, 24.35], [4.93, 5.79, 24.7], [1.67, 7.56, 2.48], [1.66, 4.89, 2.98], [1.66, 2.22, 3.48], [-0.55, 3.71, 4.0], [3.89, 5.19, 4.51], [1.67, 6.67, 5.05], [1.68, 3.99, 5.56], [-0.56, 5.48, 6.04], [-0.54, 2.82, 6.59], [3.88, 4.31, 7.08], [1.67, 5.79, 7.59], [1.68, 3.12, 8.13], [-0.55, 4.6, 8.64], [-0.53, 1.93, 9.16], [1.7, 7.56, 9.66], [1.68, 4.9, 10.14], [1.72, 2.25, 10.68], [-0.54, 3.77, 11.22], [1.85, 6.61, 12.08], [0.62, 2.5, 13.14], [0.43, 5.02, 13.47], [2.77, 3.73, 14.07], [2.76, 6.35, 14.56], [0.59, 0.71, 15.04], [0.55, 3.41, 15.58], [0.53, 6.07, 16.08], [2.76, 4.61, 16.61], [-1.68, 3.11, 17.1], [0.54, 1.63, 17.63], [0.54, 4.31, 18.16], [2.77, 2.82, 18.65], [2.76, 5.48, 19.19], [-1.67, 3.99, 19.66], [0.55, 2.51, 20.17], [0.54, 5.19, 20.72], [2.77, 3.71, 21.22], [2.76, 6.37, 21.76], [0.55, 0.73, 22.25], [0.55, 3.41, 22.75], [8.33, 7.57, 2.48], [8.32, 4.89, 2.98], [8.32, 2.22, 3.48], [6.11, 3.71, 4.01], [10.55, 5.19, 4.52], [8.33, 6.67, 5.06], [8.33, 4.0, 5.56], [6.1, 5.49, 6.05], [6.12, 2.83, 6.6], [10.55, 4.31, 7.08], [8.33, 5.79, 7.59], [8.34, 3.11, 8.13], [6.1, 4.59, 8.65], [6.12, 1.94, 9.17], [8.35, 7.58, 9.66], [8.33, 4.89, 10.15], [8.38, 2.23, 10.7], [6.09, 3.77, 11.21], [10.42, 4.98, 11.76], [8.39, 6.66, 12.1], [7.27, 2.52, 13.14], [7.02, 5.06, 13.45], [9.45, 3.77, 13.98], [9.46, 6.37, 14.55], [7.18, 0.73, 15.06], [7.2, 3.44, 15.56], [7.19, 6.09, 16.05], [9.43, 4.59, 16.58], [4.99, 3.12, 17.1], [7.21, 1.64, 17.63], [7.2, 4.32, 18.15], [9.43, 2.83, 18.64], [9.42, 5.48, 19.18], [4.99, 3.99, 19.67], [7.21, 2.51, 20.17], [7.21, 5.19, 20.71], [9.43, 3.71, 21.22], [9.42, 6.37, 21.75], [7.2, 0.73, 22.25], [7.22, 3.41, 22.75], [6.11, 11.72, 2.48], [6.1, 9.04, 2.98], [6.1, 6.38, 3.48], [3.89, 7.86, 4.02], [8.33, 9.35, 4.52], [6.12, 10.82, 5.06], [6.12, 8.16, 5.58], [3.88, 9.63, 6.05], [3.9, 6.98, 6.6], [8.34, 8.47, 7.09], [6.11, 9.95, 7.61], [6.12, 7.27, 8.13], [3.89, 8.75, 8.65], [3.91, 6.09, 9.17], [6.1, 11.76, 9.71], [6.11, 9.05, 10.18], [6.14, 6.36, 10.67], [3.96, 7.9, 11.25], [8.19, 9.17, 11.76], [6.14, 10.88, 12.14], [4.83, 8.98, 13.36], [7.18, 7.9, 14.01], [7.24, 10.53, 14.56], [4.97, 4.92, 15.07], [4.99, 7.56, 15.52], [5.0, 10.24, 16.07], [7.19, 8.74, 16.58], [2.76, 7.26, 17.1], [4.97, 5.8, 17.64], [4.98, 8.46, 18.13], [7.21, 6.98, 18.63], [7.2, 9.64, 19.17], [2.77, 8.14, 19.68], [4.99, 6.67, 20.18], [4.99, 9.34, 20.7], [7.21, 7.86, 21.22], [7.2, 10.52, 21.75], [4.99, 4.88, 22.25], [5.0, 7.56, 22.75], [4.31, 5.41, 12.44]], "top_of_the_easiest_route_A": [[1.6, 5.79, 0.54], [1.78, 3.28, 0.89], [-0.57, 4.53, 1.4], [-0.59, 1.93, 1.96], [0.52, 6.08, 23.27], [2.76, 4.53, 23.83], [-1.55, 3.28, 24.35], [0.5, 1.64, 24.7], [8.26, 5.79, 0.54], [8.44, 3.28, 0.89], [6.08, 4.53, 1.4], [6.07, 1.93, 1.96], [7.18, 6.08, 23.27], [9.41, 4.53, 23.83], [5.11, 3.28, 24.35], [7.15, 1.64, 24.7], [6.04, 9.94, 0.54], [6.22, 7.43, 0.89], [3.86, 8.68, 1.4], [3.85, 6.08, 1.96], [4.96, 10.23, 23.27], [7.19, 8.68, 23.83], [2.89, 7.43, 24.35], [4.93, 5.79, 24.7], [1.68, 7.57, 2.48], [1.67, 4.89, 2.99], [1.67, 2.22, 3.47], [-0.53, 3.72, 4.01], [3.91, 5.2, 4.52], [1.7, 6.68, 5.06], [1.7, 4.01, 5.56], [-0.53, 5.5, 6.05], [-0.51, 2.85, 6.6], [3.92, 4.33, 7.07], [1.71, 5.81, 7.6], [1.72, 3.14, 8.13], [-0.49, 4.62, 8.65], [-0.47, 1.96, 9.2], [1.76, 7.58, 9.66], [1.79, 4.88, 10.2], [1.83, 2.3, 10.77], [-0.53, 3.85, 11.22], [1.95, 6.59, 12.1], [0.54, 2.52, 13.13], [0.42, 5.06, 13.51], [2.65, 3.66, 14.19], [2.69, 6.33, 14.6], [0.54, 0.7, 15.03], [0.45, 3.39, 15.6], [0.47, 6.05, 16.1], [2.72, 4.58, 16.63], [-1.74, 3.09, 17.11], [0.5, 1.61, 17.64], [0.5, 4.29, 18.16], [2.74, 2.8, 18.64], [2.73, 5.47, 19.19], [-1.7, 3.98, 19.67], [0.53, 2.5, 20.18], [0.53, 5.18, 20.72], [2.76, 3.7, 21.22], [2.75, 6.36, 21.76], [0.53, 0.73, 22.25], [0.55, 3.4, 22.75], [8.34, 7.57, 2.48], [8.33, 4.89, 2.98], [8.33, 2.23, 3.48], [6.13, 3.72, 4.01], [10.57, 5.2, 4.52], [8.36, 6.68, 5.06], [8.36, 4.01, 5.57], [6.14, 5.51, 6.06], [6.15, 2.85, 6.59], [10.58, 4.34, 7.08], [8.38, 5.82, 7.6], [8.38, 3.13, 8.13], [6.16, 4.62, 8.64], [6.18, 1.97, 9.2], [8.39, 7.63, 9.67], [8.37, 4.92, 10.15], [8.46, 2.27, 10.69], [6.14, 3.8, 11.19], [10.41, 4.93, 11.8], [8.42, 6.67, 12.09], [7.24, 2.51, 13.11], [7.07, 5.06, 13.49], [9.44, 3.71, 13.97], [9.4, 6.34, 14.56], [7.13, 0.73, 15.05], [7.16, 3.4, 15.55], [7.14, 6.07, 16.05], [9.39, 4.57, 16.57], [4.95, 3.09, 17.08], [7.16, 1.62, 17.63], [7.17, 4.29, 18.13], [9.4, 2.81, 18.64], [9.39, 5.46, 19.17], [4.97, 3.98, 19.66], [7.19, 2.5, 20.17], [7.19, 5.18, 20.7], [9.41, 3.7, 21.23], [9.41, 6.36, 21.75], [7.19, 0.73, 22.25], [7.21, 3.41, 22.75], [6.12, 11.72, 2.48], [6.11, 9.05, 2.98], [6.11, 6.38, 3.48], [3.91, 7.87, 4.01], [8.35, 9.35, 4.51], [6.14, 10.84, 5.04], [6.14, 8.17, 5.56], [3.91, 9.65, 6.04], [3.93, 7.0, 6.59], [8.38, 8.49, 7.09], [6.15, 9.96, 7.58], [6.16, 7.31, 8.13], [3.92, 8.79, 8.63], [3.96, 6.12, 9.15], [6.18, 11.75, 9.58], [6.14, 9.08, 10.16], [6.2, 6.4, 10.64], [3.96, 7.98, 11.18], [8.07, 9.16, 11.85], [5.99, 12.07, 12.08], [4.91, 9.29, 13.38], [7.15, 7.86, 14.0], [7.14, 10.5, 14.38], [4.92, 4.86, 15.04], [4.93, 7.55, 15.49], [4.95, 10.2, 16.08], [7.15, 8.73, 16.57], [2.73, 7.25, 17.11], [4.94, 5.78, 17.62], [4.95, 8.44, 18.14], [7.17, 6.96, 18.63], [7.17, 9.62, 19.16], [2.74, 8.13, 19.68], [4.97, 6.65, 20.18], [4.97, 9.32, 20.7], [7.2, 7.85, 21.22], [7.19, 10.51, 21.74], [4.97, 4.88, 22.25], [4.99, 7.56, 22.75], [4.78, 6.37, 12.92]]}, "run_times": ["search for forms and paths on the learned potential PET-MAD, 22 runs (107 to 145 atoms): 2 to 1,626 s each on 8 vCPUs (AMD EPYC, Intel Xeon).", "search for forms and paths on the learned potential PET-MAD, 2 runs (143 to 145 atoms): 4,289 to 4,421 s each on 16 vCPUs (AMD EPYC, Intel Xeon).", "force constants on the learned potential PET-MAD, from which DFT's optimiser starts, 27 runs (143 to 145 atoms): 50 to 181 s each on 8 vCPUs (AMD EPYC, Intel Xeon).", "r²SCAN relaxations of forms, paths and saddles in the DFT code, 34 runs (143 to 145 atoms): 18 to 198 s each on one H100.", "r²SCAN single point, with a search for lower electronic states, in the DFT code, 28 runs (107 to 145 atoms): 41 to 90 s each on one H100.", "PBEsol stresses of the perfect crystal, for its lattice, in the DFT code (1 atoms): 5 s on 16 vCPUs (AMD EPYC).", "PBEsol single point, with a search for lower electronic states, in the DFT code, 10 runs (143 to 145 atoms): 22 to 31 s each on one H100.", "RPBE stresses of the perfect crystal, for its lattice, in the DFT code (1 atoms): 5 s on 16 vCPUs (AMD EPYC).", "RPBE single point, with a search for lower electronic states, in the DFT code, 10 runs (143 to 145 atoms): 23 to 38 s each on one H100.", "r²SCAN single point, with a search for lower electronic states, in the DFT code, 2 runs (108 to 144 atoms): 49 to 57 s each on one H200.", "PBEsol single point, with a search for lower electronic states, in the DFT code (144 atoms): 24 s on one H200.", "RPBE single point, with a search for lower electronic states, in the DFT code (144 atoms): 25 s on one H200.", "r²SCAN relaxations of forms, paths and saddles in the DFT code, 6 runs (107 to 108 atoms): 356 to 1,026 s each on 8 vCPUs (AMD EPYC 9755, Intel Xeon).", "PBEsol single point, with a search for lower electronic states, in the DFT code, 5 runs (107 to 108 atoms): 145 to 291 s each on 8 vCPUs (AMD EPYC, Intel Xeon).", "RPBE single point, with a search for lower electronic states, in the DFT code, 5 runs (107 to 108 atoms): 153 to 405 s each on 8 vCPUs (AMD EPYC, AMD EPYC 9755, Intel Xeon)."]}